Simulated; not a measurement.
{"formula": "CeRhC2", "space_group": "P4_3", "property": "Bader charges", "method": {"name": "r²SCAN, with Bader's analysis of the density", "program": "our DFT code", "known_error": "In our tests on over 100 crystals, our DFT code's and VASP's mean charges of an element differed by 0.01 e in the median, and by about 0.3 e at most, in perchlorates, where our DFT code's match a calculation with all the electrons."}, "notes": ["A Bader charge is not an oxidation state: in a salt it's usually smaller, and in an alloy it also counts how the atoms share the space.", "Our own script averages the atoms' charges, and gives any maximum of the density on a bond between two like atoms of a non-metal or metalloid to those atoms.", "Electrons between the atoms, as in an electride, count as an atom's unless the density has a maximum there.", "The remaining notes are on the crystal's structure and ground state.", "r²SCAN leaves the 4f electron of trivalent Ce at the Fermi level, which can make an insulator a metal. A partly filled 4f shell has several states in r²SCAN, and a calculation can end in one that is up to 0.1 eV per atom above the lowest.", "r²SCAN can give a metal moments that are too large, or that the real one lacks, and can choose the wrong order."], "caution": "The crystal's structure or ground state is in some doubt; see the notes after the results.", "structure": {"cell": {"a": 3.921, "c": 15.307}, "sites": [["Ce", "4a", 0.1386, 0.1405, 0], ["Rh", "4a", 0.3469, 0.361, 0.4065], ["C", "4a", 0.1485, 0.6456, 0.8618], ["C", "4a", 0.3428, 0.3518, 0.5405]], "relaxed_in": "r²SCAN", "starting_structure": "a measured one from the Crystallography Open Database"}, "values": {"mean_charges_e": {"Ce": 1.73, "Rh": -0.16, "C": -0.79}, "mean_basin_volumes_Å3": {"Ce": 19.1, "Rh": 18.0, "C": 10.8}}, "ground_state": {"method": "r²SCAN", "program": "our DFT code", "energy_above_hull_meV_per_atom": 0, "magnetic_order": "ferromagnetic", "kind_of_order_is_decided_in_this_method": false}, "notes_on_the_results": {"notes": ["The remaining notes are on the crystal's structure and ground state.", "The magnetic order is undecided, since the lowest states are too close to rank with confidence."]}, "run_times": {"this_property": ["Our DFT code, r²SCAN single point with Bader charges (16 atoms, 392 k-points, spin-polarised): 16 min on 16 vCPUs (AMD EPYC)."]}}